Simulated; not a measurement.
{"formula": "HgPdSe2", "space_group": "C2/m", "property": "electric field gradients and quadrupole couplings", "method": {"name": "r²SCAN+rVV10", "program": "dft", "known_error": "These runs use's own PAW data, which differ from the ground state's."}, "notes": ["The gradients are for atoms at rest. Vzz is the tensor's principal value of largest size. A coupling is the size of eQVzz/h, for the isotope's tabulated quadrupole moment Q (Stone, IAEA, INDC(NDS)-0833, 2021).", "Spin–orbit coupling is left out, which can move the gradients at and beside Hg. In our tests it moved some heavy elements' by next to nothing, and Bi's in Bi₂Se₃ by over half.", "We haven't compared a gradient at Hg with measurement, so the known error doesn't cover it.", "The remaining notes are on the crystal's structure and ground state.", "Without spin–orbit coupling, a narrow gap in r²SCAN+rVV10 of a compound of Sb, Te, Hg or Tl can be too wide as well as too narrow."], "values": {"sites": {"Hg": {"Vzz_1e21_V_per_m2": -61.5, "asymmetry": 0.13, "Vzz_axis": "towards a neighbouring Se", "isotope": "201Hg", "quadrupole_coupling_size_MHz": 575, "highest_NQR_line_MHz": 288}, "Pd": {"Vzz_1e21_V_per_m2": null}, "Se": {"Vzz_1e21_V_per_m2": 15.9, "asymmetry": 0.0}}}, "structure": {"cell": {"a": 8.238, "b": 3.652, "c": 6.391, "beta": 105.21}, "sites": [["Hg", "2a", 0, 0, 0], ["Pd", "2d", 0, 0.5, 0.5], ["Se", "4i", 0.1625, 0, 0.7177]], "relaxed_in": "r²SCAN+rVV10", "starting_structure": "a calculated one from the Alexandria database"}, "ground_state": {"method": "r²SCAN+rVV10", "program": "dft", "energy_above_hull_meV_per_atom": 35, "magnetic_order": "none"}, "notes_on_the_results": {"notes": ["In 10²¹ V/m², Vzz comes out as −4.17 (asymmetry 0.39) at Pd. That isn't given as a value, since it's what is left of large parts that cancel, on which our codes have disagreed."]}, "run_times": {"this_property": ["r²SCAN+rVV10 single point with electric field gradients (4 atoms, 400 k-points): 19 s on 4 vCPUs (Intel Xeon)."]}}